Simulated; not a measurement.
{"formula": "Tb3CoGaS7", "space_group": "P6_3", "property": "a calculation that gave no result", "of": {"calculation": "the electrons' response", "settings": {"functional": "hse06"}}, "method": {"name": "the electrons' response in HSE06, for the crystal as relaxed in r²SCAN", "program": "our DFT code"}, "notes": ["The remaining notes are on the crystal's structure and ground state.", "Tb is calculated as trivalent, with its 4f electrons held in the core, so their moment and levels are left out. Its PAW file is pslibrary's, regenerated with an added f projector that was set by agreement with VASP.", "r²SCAN can choose the wrong magnetic order, or give one to a crystal that really has none."], "caution": "The crystal's structure or ground state is in some doubt; see the notes after the results.", "structure": {"cell": {"a": 9.619, "c": 6.15}, "sites": [["Tb", "6c", 0.1561, 0.3769, 0], ["Co", "2a", 0, 0, 0.1747], ["Ga", "2b", "1/3", "2/3", 0.5739], ["S", "2b", "1/3", "2/3", 0.2093], ["S", "6c", 0.0885, 0.5673, 0.7301], ["S", "6c", 0.1021, 0.2351, 0.4094]], "relaxed_in": "r²SCAN", "starting_structure": "a measured one from the Crystallography Open Database"}, "ground_state": {"method": "r²SCAN", "program": "our DFT code", "energy_above_hull_meV_per_atom": 24, "magnetic_order_without_4f_moments": "antiferromagnetic", "kind_of_order_is_decided_in_this_method": false}, "notes_on_the_results": {"notes": ["It was stopped before it finished.", "The remaining notes are on the crystal's structure and ground state.", "In its magnetic order, a distortion shifts atoms by up to 0.02 Å, which is averaged out in the structure that is given.", "Without a U, the gap in r²SCAN of a compound with moments on an open d shell can be several times too narrow."]}, "run_times": {"this_calculation": ["Our DFT code, HSE06 single point, unfinished (48 atoms, 12 k-points, spin-polarised): 5.0 h on 16 vCPUs (Intel Xeon)."]}}